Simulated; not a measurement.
{"series": "A molecule breaks one of a surface atom's bonds (the proton's relay: none; the surface: β-Si₃N₄(0001) with 6.0 NH₂ and 6.0 NH per nm²; the site: 1; the bond: to *NH (a back bond); the atom's end groups: F; the atom's bonds to the solid: 3; the reacting element: Zr)", "what_changes": "the etchant", "about": "These values are gathered from the members' own records, and the series may have further members that aren't given here. A pair of members is compared in the methods that have both. The methods disagree on it if two put it in opposite orders, each by more than any stated margin, and it's otherwise too close to tell if one is within that margin. Signs are counted likewise. A percentage is null where the mean size is within the margin. Agreement between methods doesn't show that they're right.", "quantities": [{"quantity": "the barrier from the lowest earlier minimum on the surface to the saddle, in eV", "methods_and_checks": [{"for": ["HCl", "H₂O"], "about": "Plane-wave PAW DFT on slabs in VASP 6.6.1, with no zero-point terms. A learned potential proposed the structures, r²SCAN+rVV10 converged them, and any other method is a single point on those. Where 17 saddles from the same search were set against experiments, mostly for small molecules on silicon and metals, r²SCAN+rVV10's energy from the gas was off by 0.38 eV on average (70% of their mean size), and too low in 16. Against seven measured activation energies of eliminations from silanes, halodisilanes and germanes in the gas, r²SCAN+rVV10 with zero-point terms was off by 0.18 eV on average (8%), and missed our mark on the changes between like reactions (0.28 eV off, or about 100% of their mean size). On those molecules ωB97M-V (7%) and CCSD(T) (5%) met our marks. The highest step of one atom's removal didn't predict the measured activation energies of eight whole etches of Si and SiO₂, and missed our mark. Three of those, all by halogens or their atoms, had a stage for which no path to a stable product was found, and the other five were off by 0.8 eV on average (about 80%). These checks, and any counts of repeated searches, are from calculations in our DFT code, another code. The quickest 26 of 28 steps that were searched afresh in both codes had the same sort of outcome, though in one a search found only a part of the path. Their r²SCAN+rVV10 barriers and other energies differed by a mean 0.018 eV (under 2%), and by at most 0.05 eV but for two reaction energies (0.13 and 0.28 eV), whose searches probably found different products. The other 2 weren't compared. RPBE has no dispersion term, so can put a state that dispersion binds, as it does a large adsorbed molecule, far too high. The methods' agreement is therefore also counted without it."}, {"for": ["HF"], "about": "Plane-wave PAW DFT on slabs in VASP 6.6.1, with no zero-point terms. A learned potential proposed the structures, r²SCAN+rVV10 converged them, and any other method is a single point on those. Where 17 saddles from the same search were set against experiments, mostly for small molecules on silicon and metals, r²SCAN+rVV10's energy from the gas was off by 0.38 eV on average (70% of their mean size), and too low in 16. Against seven measured activation energies of eliminations from silanes, halodisilanes and germanes in the gas, r²SCAN+rVV10 with zero-point terms was off by 0.18 eV on average (8%), and missed our mark on the changes between like reactions (0.28 eV off, or about 100% of their mean size). On those molecules ωB97M-V (7%) and CCSD(T) (5%) met our marks. The highest step of one atom's removal didn't predict the measured activation energies of eight whole etches of Si and SiO₂, and missed our mark. Three of those, all by halogens or their atoms, had a stage for which no path to a stable product was found, and the other five were off by 0.8 eV on average (about 80%). These checks, and any counts of repeated searches, are from calculations in our DFT code, another code. The quickest 26 of 28 steps that were searched afresh in both codes had the same sort of outcome, though in one a search found only a part of the path. Their r²SCAN+rVV10 barriers and other energies differed by a mean 0.018 eV (under 2%), and by at most 0.05 eV but for two reaction energies (0.13 and 0.28 eV), whose searches probably found different products. The other 2 weren't compared. RPBE has no dispersion term, so can put a state that dispersion binds, as it does a large adsorbed molecule, far too high. The methods' agreement is therefore also counted without it. A value “on a cluster” is a hybrid's on the slab, corrected to the named method on a cluster that is cut from it, and so isn't independent of that hybrid's."}], "members": [{"member": "HCl", "note": "No path was found. The bond may stay as a dative one, so this is an addition across it."}, {"member": "HF", "note": "Its own record lists a doubt. The bond may stay as a dative one, so this is an addition across it.", "r²SCAN+rVV10": 0.61, "HSE06-D3(BJ)": 0.65, "rev-vdW-DF2": 0.68, "RPBE": 0.7, "ωB97M-V on a cluster": 0.61}, {"member": "H₂O", "note": "Its own record lists a doubt. The bond may stay as a dative one, so this is an addition across it.", "r²SCAN+rVV10": 0.44, "HSE06-D3(BJ)": 0.46, "rev-vdW-DF2": 0.43, "RPBE": 0.47}], "agreement": {"margin": 0.03, "all methods but RPBE and ωB97M-V on a cluster": {"on_each_member's_sign": {"agree": 2, "disagree": 0}, "on_each_pair's_order": {"agree": 1, "disagree": 0}}, "all methods": {"on_each_member's_sign": {"agree": 2, "disagree": 0}, "on_each_pair's_order": {"agree": 1, "disagree": 0}}, "HSE06-D3(BJ) against r²SCAN+rVV10": {"on_each_member's_sign": {"agree": 2, "disagree": 0}, "on_each_pair's_order": {"agree": 1, "disagree": 0}, "mean_difference": 0.03, "mean_absolute_difference_as_percent_of_the_mean_size": 5.7, "mean_absolute_difference_in_changes_between_members_as_percent_of_their_mean_size": 11.8}, "rev-vdW-DF2 against r²SCAN+rVV10": {"on_each_member's_sign": {"agree": 2, "disagree": 0}, "on_each_pair's_order": {"agree": 1, "disagree": 0}, "mean_difference": 0.03, "mean_absolute_difference_as_percent_of_the_mean_size": 7.6, "mean_absolute_difference_in_changes_between_members_as_percent_of_their_mean_size": 47.1}, "RPBE against r²SCAN+rVV10": {"on_each_member's_sign": {"agree": 2, "disagree": 0}, "on_each_pair's_order": {"agree": 1, "disagree": 0}, "mean_difference": 0.06, "mean_absolute_difference_as_percent_of_the_mean_size": 11.4, "mean_absolute_difference_in_changes_between_members_as_percent_of_their_mean_size": 35.3}}}, {"quantity": "the largest rise on the whole way from the reactants to the products, any desorption included, in eV", "methods_and_checks": [{"for": ["HCl", "H₂O"], "about": "Plane-wave PAW DFT on slabs in VASP 6.6.1, with no zero-point terms. A learned potential proposed the structures, r²SCAN+rVV10 converged them, and any other method is a single point on those. Where 17 saddles from the same search were set against experiments, mostly for small molecules on silicon and metals, r²SCAN+rVV10's energy from the gas was off by 0.38 eV on average (70% of their mean size), and too low in 16. Against seven measured activation energies of eliminations from silanes, halodisilanes and germanes in the gas, r²SCAN+rVV10 with zero-point terms was off by 0.18 eV on average (8%), and missed our mark on the changes between like reactions (0.28 eV off, or about 100% of their mean size). On those molecules ωB97M-V (7%) and CCSD(T) (5%) met our marks. The highest step of one atom's removal didn't predict the measured activation energies of eight whole etches of Si and SiO₂, and missed our mark. Three of those, all by halogens or their atoms, had a stage for which no path to a stable product was found, and the other five were off by 0.8 eV on average (about 80%). These checks, and any counts of repeated searches, are from calculations in our DFT code, another code. The quickest 26 of 28 steps that were searched afresh in both codes had the same sort of outcome, though in one a search found only a part of the path. Their r²SCAN+rVV10 barriers and other energies differed by a mean 0.018 eV (under 2%), and by at most 0.05 eV but for two reaction energies (0.13 and 0.28 eV), whose searches probably found different products. The other 2 weren't compared. RPBE has no dispersion term, so can put a state that dispersion binds, as it does a large adsorbed molecule, far too high. The methods' agreement is therefore also counted without it."}, {"for": ["HF"], "about": "Plane-wave PAW DFT on slabs in VASP 6.6.1, with no zero-point terms. A learned potential proposed the structures, r²SCAN+rVV10 converged them, and any other method is a single point on those. Where 17 saddles from the same search were set against experiments, mostly for small molecules on silicon and metals, r²SCAN+rVV10's energy from the gas was off by 0.38 eV on average (70% of their mean size), and too low in 16. Against seven measured activation energies of eliminations from silanes, halodisilanes and germanes in the gas, r²SCAN+rVV10 with zero-point terms was off by 0.18 eV on average (8%), and missed our mark on the changes between like reactions (0.28 eV off, or about 100% of their mean size). On those molecules ωB97M-V (7%) and CCSD(T) (5%) met our marks. The highest step of one atom's removal didn't predict the measured activation energies of eight whole etches of Si and SiO₂, and missed our mark. Three of those, all by halogens or their atoms, had a stage for which no path to a stable product was found, and the other five were off by 0.8 eV on average (about 80%). These checks, and any counts of repeated searches, are from calculations in our DFT code, another code. The quickest 26 of 28 steps that were searched afresh in both codes had the same sort of outcome, though in one a search found only a part of the path. Their r²SCAN+rVV10 barriers and other energies differed by a mean 0.018 eV (under 2%), and by at most 0.05 eV but for two reaction energies (0.13 and 0.28 eV), whose searches probably found different products. The other 2 weren't compared. RPBE has no dispersion term, so can put a state that dispersion binds, as it does a large adsorbed molecule, far too high. The methods' agreement is therefore also counted without it. A value “on a cluster” is a hybrid's on the slab, corrected to the named method on a cluster that is cut from it, and so isn't independent of that hybrid's."}], "members": [{"member": "HCl", "note": "No path was found. The bond may stay as a dative one, so this is an addition across it."}, {"member": "HF", "note": "Its own record lists a doubt. The bond may stay as a dative one, so this is an addition across it.", "r²SCAN+rVV10": 0.61, "HSE06-D3(BJ)": 0.65, "rev-vdW-DF2": 0.68, "RPBE": 0.7, "ωB97M-V on a cluster": 0.61}, {"member": "H₂O", "note": "Its own record lists a doubt. The bond may stay as a dative one, so this is an addition across it.", "r²SCAN+rVV10": 0.44, "HSE06-D3(BJ)": 0.46, "rev-vdW-DF2": 0.43, "RPBE": 0.47}], "agreement": {"margin": 0.03, "all methods but RPBE and ωB97M-V on a cluster": {"on_each_member's_sign": {"agree": 2, "disagree": 0}, "on_each_pair's_order": {"agree": 1, "disagree": 0}}, "all methods": {"on_each_member's_sign": {"agree": 2, "disagree": 0}, "on_each_pair's_order": {"agree": 1, "disagree": 0}}, "HSE06-D3(BJ) against r²SCAN+rVV10": {"on_each_member's_sign": {"agree": 2, "disagree": 0}, "on_each_pair's_order": {"agree": 1, "disagree": 0}, "mean_difference": 0.03, "mean_absolute_difference_as_percent_of_the_mean_size": 5.7, "mean_absolute_difference_in_changes_between_members_as_percent_of_their_mean_size": 11.8}, "rev-vdW-DF2 against r²SCAN+rVV10": {"on_each_member's_sign": {"agree": 2, "disagree": 0}, "on_each_pair's_order": {"agree": 1, "disagree": 0}, "mean_difference": 0.03, "mean_absolute_difference_as_percent_of_the_mean_size": 7.6, "mean_absolute_difference_in_changes_between_members_as_percent_of_their_mean_size": 47.1}, "RPBE against r²SCAN+rVV10": {"on_each_member's_sign": {"agree": 2, "disagree": 0}, "on_each_pair's_order": {"agree": 1, "disagree": 0}, "mean_difference": 0.06, "mean_absolute_difference_as_percent_of_the_mean_size": 11.4, "mean_absolute_difference_in_changes_between_members_as_percent_of_their_mean_size": 35.3}}}, {"quantity": "the saddle's energy from the gas, in eV", "methods_and_checks": [{"for": ["HCl", "H₂O"], "about": "Plane-wave PAW DFT on slabs in VASP 6.6.1, with no zero-point terms. A learned potential proposed the structures, r²SCAN+rVV10 converged them, and any other method is a single point on those. Where 17 saddles from the same search were set against experiments, mostly for small molecules on silicon and metals, r²SCAN+rVV10's energy from the gas was off by 0.38 eV on average (70% of their mean size), and too low in 16. Against seven measured activation energies of eliminations from silanes, halodisilanes and germanes in the gas, r²SCAN+rVV10 with zero-point terms was off by 0.18 eV on average (8%), and missed our mark on the changes between like reactions (0.28 eV off, or about 100% of their mean size). On those molecules ωB97M-V (7%) and CCSD(T) (5%) met our marks. The highest step of one atom's removal didn't predict the measured activation energies of eight whole etches of Si and SiO₂, and missed our mark. Three of those, all by halogens or their atoms, had a stage for which no path to a stable product was found, and the other five were off by 0.8 eV on average (about 80%). These checks, and any counts of repeated searches, are from calculations in our DFT code, another code. The quickest 26 of 28 steps that were searched afresh in both codes had the same sort of outcome, though in one a search found only a part of the path. Their r²SCAN+rVV10 barriers and other energies differed by a mean 0.018 eV (under 2%), and by at most 0.05 eV but for two reaction energies (0.13 and 0.28 eV), whose searches probably found different products. The other 2 weren't compared. RPBE has no dispersion term, so can put a state that dispersion binds, as it does a large adsorbed molecule, far too high. The methods' agreement is therefore also counted without it."}, {"for": ["HF"], "about": "Plane-wave PAW DFT on slabs in VASP 6.6.1, with no zero-point terms. A learned potential proposed the structures, r²SCAN+rVV10 converged them, and any other method is a single point on those. Where 17 saddles from the same search were set against experiments, mostly for small molecules on silicon and metals, r²SCAN+rVV10's energy from the gas was off by 0.38 eV on average (70% of their mean size), and too low in 16. Against seven measured activation energies of eliminations from silanes, halodisilanes and germanes in the gas, r²SCAN+rVV10 with zero-point terms was off by 0.18 eV on average (8%), and missed our mark on the changes between like reactions (0.28 eV off, or about 100% of their mean size). On those molecules ωB97M-V (7%) and CCSD(T) (5%) met our marks. The highest step of one atom's removal didn't predict the measured activation energies of eight whole etches of Si and SiO₂, and missed our mark. Three of those, all by halogens or their atoms, had a stage for which no path to a stable product was found, and the other five were off by 0.8 eV on average (about 80%). These checks, and any counts of repeated searches, are from calculations in our DFT code, another code. The quickest 26 of 28 steps that were searched afresh in both codes had the same sort of outcome, though in one a search found only a part of the path. Their r²SCAN+rVV10 barriers and other energies differed by a mean 0.018 eV (under 2%), and by at most 0.05 eV but for two reaction energies (0.13 and 0.28 eV), whose searches probably found different products. The other 2 weren't compared. RPBE has no dispersion term, so can put a state that dispersion binds, as it does a large adsorbed molecule, far too high. The methods' agreement is therefore also counted without it. A value “on a cluster” is a hybrid's on the slab, corrected to the named method on a cluster that is cut from it, and so isn't independent of that hybrid's."}], "members": [{"member": "HCl", "note": "No path was found. The bond may stay as a dative one, so this is an addition across it."}, {"member": "HF", "note": "Its own record lists a doubt. The bond may stay as a dative one, so this is an addition across it.", "r²SCAN+rVV10": -0.2, "HSE06-D3(BJ)": -0.05, "rev-vdW-DF2": -0.06, "RPBE": 0.28, "ωB97M-V on a cluster": -0.09}, {"member": "H₂O", "note": "Its own record lists a doubt. The bond may stay as a dative one, so this is an addition across it.", "r²SCAN+rVV10": -0.37, "HSE06-D3(BJ)": -0.21, "rev-vdW-DF2": -0.23, "RPBE": 0.46}], "agreement": {"margin": 0.03, "all methods but RPBE and ωB97M-V on a cluster": {"on_each_member's_sign": {"agree": 2, "disagree": 0}, "on_each_pair's_order": {"agree": 1, "disagree": 0}}, "all methods": {"on_each_member's_sign": {"agree": 0, "disagree": 2}, "on_each_pair's_order": {"agree": 0, "disagree": 1}}, "HSE06-D3(BJ) against r²SCAN+rVV10": {"on_each_member's_sign": {"agree": 2, "disagree": 0}, "on_each_pair's_order": {"agree": 1, "disagree": 0}, "mean_difference": 0.155, "mean_absolute_difference_as_percent_of_the_mean_size": 54.4, "mean_absolute_difference_in_changes_between_members_as_percent_of_their_mean_size": 5.9}, "rev-vdW-DF2 against r²SCAN+rVV10": {"on_each_member's_sign": {"agree": 2, "disagree": 0}, "on_each_pair's_order": {"agree": 1, "disagree": 0}, "mean_difference": 0.14, "mean_absolute_difference_as_percent_of_the_mean_size": 49.1, "mean_absolute_difference_in_changes_between_members_as_percent_of_their_mean_size": 0.0}, "RPBE against r²SCAN+rVV10": {"on_each_member's_sign": {"agree": 0, "disagree": 2}, "on_each_pair's_order": {"agree": 0, "disagree": 1}, "mean_difference": 0.655, "mean_absolute_difference_as_percent_of_the_mean_size": 229.8, "mean_absolute_difference_in_changes_between_members_as_percent_of_their_mean_size": 205.9}}}, {"quantity": "the reaction energy, in eV", "methods_and_checks": [{"for": ["HCl", "H₂O"], "about": "Plane-wave PAW DFT on slabs in VASP 6.6.1, with no zero-point terms. A learned potential proposed the structures, r²SCAN+rVV10 converged them, and any other method is a single point on those. Where 17 saddles from the same search were set against experiments, mostly for small molecules on silicon and metals, r²SCAN+rVV10's energy from the gas was off by 0.38 eV on average (70% of their mean size), and too low in 16. Against seven measured activation energies of eliminations from silanes, halodisilanes and germanes in the gas, r²SCAN+rVV10 with zero-point terms was off by 0.18 eV on average (8%), and missed our mark on the changes between like reactions (0.28 eV off, or about 100% of their mean size). On those molecules ωB97M-V (7%) and CCSD(T) (5%) met our marks. The highest step of one atom's removal didn't predict the measured activation energies of eight whole etches of Si and SiO₂, and missed our mark. Three of those, all by halogens or their atoms, had a stage for which no path to a stable product was found, and the other five were off by 0.8 eV on average (about 80%). These checks, and any counts of repeated searches, are from calculations in our DFT code, another code. The quickest 26 of 28 steps that were searched afresh in both codes had the same sort of outcome, though in one a search found only a part of the path. Their r²SCAN+rVV10 barriers and other energies differed by a mean 0.018 eV (under 2%), and by at most 0.05 eV but for two reaction energies (0.13 and 0.28 eV), whose searches probably found different products. The other 2 weren't compared. RPBE has no dispersion term, so can put a state that dispersion binds, as it does a large adsorbed molecule, far too high. The methods' agreement is therefore also counted without it."}, {"for": ["HF"], "about": "Plane-wave PAW DFT on slabs in VASP 6.6.1, with no zero-point terms. A learned potential proposed the structures, r²SCAN+rVV10 converged them, and any other method is a single point on those. Where 17 saddles from the same search were set against experiments, mostly for small molecules on silicon and metals, r²SCAN+rVV10's energy from the gas was off by 0.38 eV on average (70% of their mean size), and too low in 16. Against seven measured activation energies of eliminations from silanes, halodisilanes and germanes in the gas, r²SCAN+rVV10 with zero-point terms was off by 0.18 eV on average (8%), and missed our mark on the changes between like reactions (0.28 eV off, or about 100% of their mean size). On those molecules ωB97M-V (7%) and CCSD(T) (5%) met our marks. The highest step of one atom's removal didn't predict the measured activation energies of eight whole etches of Si and SiO₂, and missed our mark. Three of those, all by halogens or their atoms, had a stage for which no path to a stable product was found, and the other five were off by 0.8 eV on average (about 80%). These checks, and any counts of repeated searches, are from calculations in our DFT code, another code. The quickest 26 of 28 steps that were searched afresh in both codes had the same sort of outcome, though in one a search found only a part of the path. Their r²SCAN+rVV10 barriers and other energies differed by a mean 0.018 eV (under 2%), and by at most 0.05 eV but for two reaction energies (0.13 and 0.28 eV), whose searches probably found different products. The other 2 weren't compared. RPBE has no dispersion term, so can put a state that dispersion binds, as it does a large adsorbed molecule, far too high. The methods' agreement is therefore also counted without it. A value “on a cluster” is a hybrid's on the slab, corrected to the named method on a cluster that is cut from it, and so isn't independent of that hybrid's."}], "members": [{"member": "HCl", "note": "Its own record lists a doubt. The bond may stay as a dative one, so this is an addition across it.", "r²SCAN+rVV10": -1.61, "HSE06-D3(BJ)": -1.54, "rev-vdW-DF2": -1.39, "RPBE": -0.76}, {"member": "HF", "note": "Its own record lists a doubt. The bond may stay as a dative one, so this is an addition across it.", "r²SCAN+rVV10": -1.77, "HSE06-D3(BJ)": -1.58, "rev-vdW-DF2": -1.57, "RPBE": -1.05, "ωB97M-V on a cluster": -1.7}, {"member": "H₂O", "note": "Its own record lists a doubt. The bond may stay as a dative one, so this is an addition across it.", "r²SCAN+rVV10": -1.14, "HSE06-D3(BJ)": -0.98, "rev-vdW-DF2": -0.97, "RPBE": -0.36}], "agreement": {"margin": 0.03, "all methods but RPBE and ωB97M-V on a cluster": {"on_each_member's_sign": {"agree": 3, "disagree": 0}, "on_each_pair's_order": {"agree": 3, "disagree": 0}}, "all methods": {"on_each_member's_sign": {"agree": 3, "disagree": 0}, "on_each_pair's_order": {"agree": 3, "disagree": 0}}, "HSE06-D3(BJ) against r²SCAN+rVV10": {"on_each_member's_sign": {"agree": 3, "disagree": 0}, "on_each_pair's_order": {"agree": 3, "disagree": 0}, "mean_difference": 0.14, "mean_absolute_difference_as_percent_of_the_mean_size": 9.3, "mean_absolute_difference_in_changes_between_members_as_percent_of_their_mean_size": 19.0}, "rev-vdW-DF2 against r²SCAN+rVV10": {"on_each_member's_sign": {"agree": 3, "disagree": 0}, "on_each_pair's_order": {"agree": 3, "disagree": 0}, "mean_difference": 0.197, "mean_absolute_difference_as_percent_of_the_mean_size": 13.1, "mean_absolute_difference_in_changes_between_members_as_percent_of_their_mean_size": 7.9}, "RPBE against r²SCAN+rVV10": {"on_each_member's_sign": {"agree": 3, "disagree": 0}, "on_each_pair's_order": {"agree": 3, "disagree": 0}, "mean_difference": 0.783, "mean_absolute_difference_as_percent_of_the_mean_size": 52.0, "mean_absolute_difference_in_changes_between_members_as_percent_of_their_mean_size": 20.6}}}, {"quantity": "the adsorption energy, in eV", "methods_and_checks": [{"for": ["HF"], "about": "Plane-wave PAW DFT on slabs in VASP 6.6.1, with no zero-point terms. A learned potential proposed the structures, r²SCAN+rVV10 converged them, and any other method is a single point on those. Where 17 saddles from the same search were set against experiments, mostly for small molecules on silicon and metals, r²SCAN+rVV10's energy from the gas was off by 0.38 eV on average (70% of their mean size), and too low in 16. Against seven measured activation energies of eliminations from silanes, halodisilanes and germanes in the gas, r²SCAN+rVV10 with zero-point terms was off by 0.18 eV on average (8%), and missed our mark on the changes between like reactions (0.28 eV off, or about 100% of their mean size). On those molecules ωB97M-V (7%) and CCSD(T) (5%) met our marks. The highest step of one atom's removal didn't predict the measured activation energies of eight whole etches of Si and SiO₂, and missed our mark. Three of those, all by halogens or their atoms, had a stage for which no path to a stable product was found, and the other five were off by 0.8 eV on average (about 80%). These checks, and any counts of repeated searches, are from calculations in our DFT code, another code. The quickest 26 of 28 steps that were searched afresh in both codes had the same sort of outcome, though in one a search found only a part of the path. Their r²SCAN+rVV10 barriers and other energies differed by a mean 0.018 eV (under 2%), and by at most 0.05 eV but for two reaction energies (0.13 and 0.28 eV), whose searches probably found different products. The other 2 weren't compared. RPBE has no dispersion term, so can put a state that dispersion binds, as it does a large adsorbed molecule, far too high. The methods' agreement is therefore also counted without it. A value “on a cluster” is a hybrid's on the slab, corrected to the named method on a cluster that is cut from it, and so isn't independent of that hybrid's."}, {"for": ["H₂O"], "about": "Plane-wave PAW DFT on slabs in VASP 6.6.1, with no zero-point terms. A learned potential proposed the structures, r²SCAN+rVV10 converged them, and any other method is a single point on those. Where 17 saddles from the same search were set against experiments, mostly for small molecules on silicon and metals, r²SCAN+rVV10's energy from the gas was off by 0.38 eV on average (70% of their mean size), and too low in 16. Against seven measured activation energies of eliminations from silanes, halodisilanes and germanes in the gas, r²SCAN+rVV10 with zero-point terms was off by 0.18 eV on average (8%), and missed our mark on the changes between like reactions (0.28 eV off, or about 100% of their mean size). On those molecules ωB97M-V (7%) and CCSD(T) (5%) met our marks. The highest step of one atom's removal didn't predict the measured activation energies of eight whole etches of Si and SiO₂, and missed our mark. Three of those, all by halogens or their atoms, had a stage for which no path to a stable product was found, and the other five were off by 0.8 eV on average (about 80%). These checks, and any counts of repeated searches, are from calculations in our DFT code, another code. The quickest 26 of 28 steps that were searched afresh in both codes had the same sort of outcome, though in one a search found only a part of the path. Their r²SCAN+rVV10 barriers and other energies differed by a mean 0.018 eV (under 2%), and by at most 0.05 eV but for two reaction energies (0.13 and 0.28 eV), whose searches probably found different products. The other 2 weren't compared. RPBE has no dispersion term, so can put a state that dispersion binds, as it does a large adsorbed molecule, far too high. The methods' agreement is therefore also counted without it."}], "members": [{"member": "HF", "note": "Its own record lists a doubt. The bond may stay as a dative one, so this is an addition across it.", "r²SCAN+rVV10": -0.81, "HSE06-D3(BJ)": -0.69, "rev-vdW-DF2": -0.74, "RPBE": -0.41, "ωB97M-V on a cluster": -0.66}, {"member": "H₂O", "note": "Its own record lists a doubt. The bond may stay as a dative one, so this is an addition across it.", "r²SCAN+rVV10": -0.81, "HSE06-D3(BJ)": -0.67, "rev-vdW-DF2": -0.66, "RPBE": -0.01}], "agreement": {"margin": 0.03, "all methods but RPBE and ωB97M-V on a cluster": {"on_each_member's_sign": {"agree": 2, "disagree": 0}, "on_each_pair's_order": {"agree": 0, "disagree": 0, "too_close_to_tell": 1}}, "all methods": {"on_each_member's_sign": {"agree": 1, "disagree": 0, "too_close_to_tell": 1}, "on_each_pair's_order": {"agree": 0, "disagree": 0, "too_close_to_tell": 1}}, "HSE06-D3(BJ) against r²SCAN+rVV10": {"on_each_member's_sign": {"agree": 2, "disagree": 0}, "on_each_pair's_order": {"agree": 0, "disagree": 0, "too_close_to_tell": 1}, "mean_difference": 0.13, "mean_absolute_difference_as_percent_of_the_mean_size": 16.0, "mean_absolute_difference_in_changes_between_members_as_percent_of_their_mean_size": null}, "rev-vdW-DF2 against r²SCAN+rVV10": {"on_each_member's_sign": {"agree": 2, "disagree": 0}, "on_each_pair's_order": {"agree": 0, "disagree": 0, "too_close_to_tell": 1}, "mean_difference": 0.11, "mean_absolute_difference_as_percent_of_the_mean_size": 13.6, "mean_absolute_difference_in_changes_between_members_as_percent_of_their_mean_size": null}, "RPBE against r²SCAN+rVV10": {"on_each_member's_sign": {"agree": 1, "disagree": 0, "too_close_to_tell": 1}, "on_each_pair's_order": {"agree": 0, "disagree": 0, "too_close_to_tell": 1}, "mean_difference": 0.6, "mean_absolute_difference_as_percent_of_the_mean_size": 74.1, "mean_absolute_difference_in_changes_between_members_as_percent_of_their_mean_size": null}}}]}